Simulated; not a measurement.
{"formula": "Ba3InRu2O9", "space_group": "P6_3/mmc", "property": "electric field gradients and quadrupole couplings", "method": {"name": "r²SCAN", "program": "dft", "known_error": "In our tests on 74 crystals, none a known magnet or with a U, 83 quadrupole couplings lay typically 10% from the measured ones, but small ones can be far off, and in four salts with nearly degenerate d orbitals Fe's Mössbauer splittings were mostly 1.6 to 3 times too large."}, "notes": ["The gradients are for atoms at rest. Vzz is the tensor's principal value of largest size. A coupling is the size of eQVzz/h, for the isotope's tabulated quadrupole moment Q (Stone, IAEA, INDC(NDS)-0833, 2021). A site's number counts its element's sites in the structure's order.", "Spin–orbit coupling is left out, which can move the gradients at and beside In. In our tests it moved some heavy elements' by next to nothing, and Bi's in Bi₂Se₃ by over half.", "The gradients are those of the magnetic state, whose order, uneven filling of the orbitals or slight distortion can give a site a gradient or an asymmetry that the structure's symmetry forbids. Where it makes a site's atoms differ, the largest is given. An NQR line leaves out the hyperfine field of that order, which would split it.", "The remaining notes are on the crystal's structure and ground state.", "r²SCAN can choose the wrong magnetic order, or give one to a crystal that really has none."], "caution": "The crystal's structure or ground state is in some doubt; see the notes after the results.", "values": {"sites": {"Ba1": {"Vzz_1e21_V_per_m2": 0.134, "asymmetry": 0.0, "isotope": "137Ba", "quadrupole_coupling_size_MHz": 0.766, "highest_NQR_line_MHz": 0.383}, "Ba2": {"Vzz_1e21_V_per_m2": 1.4, "asymmetry": 0.0, "isotope": "137Ba", "quadrupole_coupling_size_MHz": 8.01, "highest_NQR_line_MHz": 4.01}, "In": {"Vzz_1e21_V_per_m2": 0.8, "asymmetry": 0.0, "Vzz_axis": "along c", "isotope": "115In", "quadrupole_coupling_size_MHz": 14.9, "highest_NQR_line_MHz": 2.49}, "Ru": {"Vzz_1e21_V_per_m2": -9.15, "asymmetry": 0.0, "isotope": "101Ru", "quadrupole_coupling_size_MHz": 102, "highest_NQR_line_MHz": 30.5}, "O1": {"Vzz_1e21_V_per_m2": -6.24, "asymmetry": 0.06, "isotope": "17O", "quadrupole_coupling_size_MHz": 3.86, "highest_NQR_line_MHz": 1.16}, "O2": {"Vzz_1e21_V_per_m2": 8.99, "asymmetry": 0.23, "isotope": "17O", "quadrupole_coupling_size_MHz": 5.56, "highest_NQR_line_MHz": 1.65}}}, "structure": {"cell": {"a": 5.855, "c": 14.258}, "sites": [["Ba", "2b", 0, 0, 0.25], ["Ba", "4f", "1/3", "2/3", 0.0926], ["In", "2a", 0, 0, 0], ["Ru", "4f", "1/3", "2/3", 0.6603], ["O", "6h", 0.5117, 0.0234, 0.25], ["O", "12k", 0.1721, 0.3442, 0.5865]], "relaxed_in": "r²SCAN", "starting_structure": "a measured one from the Crystallography Open Database"}, "ground_state": {"method": "r²SCAN", "program": "dft", "energy_above_hull_meV_per_atom": 0, "magnetic_order": "antiferromagnetic"}, "notes_on_the_results": {"notes": ["By Löwdin's projections, In's p orbital along the axis of Vzz holds 0.42 electrons, and the two across it 0.42 each on average. These counts move charge from anions to cations, so they compare only between sites with like neighbours, and to about 0.03 electron. In our tests an imbalance of under 0.2 electron followed the gradient poorly.", "The remaining notes are on the crystal's structure and ground state.", "Without a U, the gap in r²SCAN of a compound with moments on an open d shell can be several times too narrow.", "The ground state leaves out spin–orbit coupling, which is strong on Ru, and can change or remove the moments, and with them the order and any gap."]}, "run_times": {"this_property": ["r²SCAN single point with electric field gradients (30 atoms, 147 k-points, spin-polarised): 42 s on 16 vCPUs (AMD EPYC).", "r²SCAN single point (30 atoms, 147 k-points, spin-polarised): 49 s on 16 vCPUs (AMD EPYC).", "Together these used 24 vCPU-minutes."]}}